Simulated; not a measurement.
{"formula": "Ca2Ag2Ga", "space_group": "C2/m", "property": "orbital make-up of the electronic states", "method": {"name": "r²SCAN, with Löwdin's projections of the states", "program": "our DFT code", "known_error": "In our tests on 61 crystals, our DFT code and VASP agreed within 0.05 eV on a centre and 1 point on a share nine times in ten, but another choice of orbitals often changes a share by 10 to 60% of itself, and typically moves a centre by 0.1 eV, or by 0.3 for an early metal's d and 0.7 for a metal's p."}, "notes": ["Our DFT code projects the states on free atoms' orbitals, made orthogonal by Löwdin's method, and our own script averages over energy, so counts and shares are approximate.", "A shell's centre is the mean energy of the middle 80% of its filled states, over all its element's atoms, and its marks are the means around their 10% and 90% points. Its count includes its share of the bonds, so a formally empty shell has one too.", "Energies are from the Fermi level, and states are counted down to −12 eV, or −17 for Ga 4s and Ga 4p. A shell may have gaps between its marks, so its centre is a mean and needn't be a level. Weight in a distant band can pull a mark far out, and the centre too.", "Densities of states are of both spins, and are converged to about 5%, except beside narrow peaks and in dips. Those at the Fermi level are averaged over about 0.1 eV, so beside a steep edge they take in its tail.", "The rest of the states lies in shells that aren't named, such as most elements' outer s, or in no orbital, as between the atoms. Most metals' empty p shells aren't projected on, so their neighbours' counts and shares take in part of that weight.", "The empty d shell of Ca is projected on for the shares, and not for the counts.", "The d shell of Ca is wide enough to take in part of the neighbours' states, so its weight at the Fermi level can be too high."], "caution": "The crystal's structure or ground state is in some doubt; see the notes after the results.", "values": {"filled_shells": {"Ag 4d": {"electrons_per_atom": 9.8, "centre_eV": -5.15, "lower_mark_eV": -5.7, "upper_mark_eV": -4.5}, "Ga 4s": {"electrons_per_atom": 1.6, "centre_eV": -6.16, "lower_mark_eV": -8.0, "upper_mark_eV": -1.8}, "Ga 4p": {"electrons_per_atom": 3.0, "centre_eV": -2.09, "lower_mark_eV": -5.3, "upper_mark_eV": -0.3}}, "states_at_the_fermi_level_per_eV_per_atom": 0.58, "mean_states_per_eV_per_atom_in_ranges_from_the_fermi_level": {"−1.5 to 0 eV": 0.42, "−0.3 to 0 eV": 0.53, "0 to 0.3 eV": 0.61, "0 to 1.5 eV": 0.57}, "shares_at_the_fermi_level_percent": {"Ca 3d": 35, "Ga 4p": 33, "Ag 4d": 4, "Ga 4s": 1, "the rest": 27}, "states_at_the_fermi_level_per_eV_per_atom_of_its_element": {"Ca 3d": 0.51, "Ag 4d": 0.052, "Ga 4s": 0.037, "Ga 4p": 0.96}}, "structure": {"cell": {"a": 10.887, "b": 4.542, "c": 11.052, "beta": 117.41}, "sites": [["Ca", "4i", 0.0112, 0, 0.3379], ["Ca", "4i", 0.1946, 0, 0.1142], ["Ag", "4i", 0.3508, 0, 0.4386], ["Ag", "4i", 0.4879, 0, 0.119], ["Ga", "4i", 0.2777, 0, 0.6493]], "relaxed_in": "r²SCAN", "starting_structure": "a calculated one from the Alexandria database"}, "ground_state": {"method": "r²SCAN", "program": "our DFT code", "energy_above_hull_meV_per_atom": 47, "magnetic_order": "none"}, "notes_on_the_results": {"notes": ["Within 1.5 eV of the Fermi level the density of states, per eV and atom and averaged over about 0.1 eV, is highest (0.64) at +1.35 eV. Within 1.5 eV of the Fermi level it is lowest (0.32) at −1.15 eV.", "The remaining notes are on the crystal's structure and ground state.", "Another structure of this formula, one built by analogy with a form of Ca₂Cu₂Ga, in space group Immm, lies 22 meV per atom below the crystal."]}, "run_times": {"this_property": ["Our DFT code, r²SCAN single point with density of states, 2 runs (10 atoms, 9×9×9 k-mesh, 16×16×16 k-mesh for the density of states): 92 s to 1.7 min each on 16 vCPUs (AMD EPYC).", "Of these, the runs added for the analysis of the shells (methods run: r²SCAN) used 27 vCPU-minutes.", "Of these, the runs added for the analysis of the Fermi level (methods run: r²SCAN) used 25 vCPU-minutes.", "A calculation may also rest on runs that weren't added for it."]}}